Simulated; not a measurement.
{"formula": "Pb2(VO)3(SeO3)5", "space_group": "Pnma", "property": "cell", "units": {"volume": "Å³ per atom", "a": "Å", "b": "Å", "c": "Å"}, "notes": ["A calculated cell leaves out zero-point and thermal expansion, unless its method names them.", "The starting structure is a measured one from the Crystallography Open Database, with 112 atoms in the primitive cell.", "The ground states with a U are in r²SCAN+U (U = 1 eV on V) and PBE+U (U = 2.4 eV on V).", "Each ground state has the lowest of a few collinear magnetic orders, which needn't be the real crystal's.", "A method without structure_from relaxed the crystal itself. Its time sums all of its runs on this crystal, with any search of magnetic orders. A method with structure_from starts from that ground state, whose runs its time leaves out, and so does one with relaxed_again_from, which then relaxes the crystal by its own method. Runs on elements and free atoms, which many crystals share, are mostly left out too. Machines differ, so like runs' times can differ severalfold. K-points are counted before symmetry."], "calculated": {"the local density approximation": [{"method": "LDA", "program": "our DFT code", "values": {"volume": 13.52, "a": 16.18, "b": 10.553, "c": 8.87}, "magnetic_order": "antiferromagnetic", "vCPU_hours": 42, "longest_run": "Our DFT code, LDA single point with band energies (112 atoms, 36 k-points, bands at 80 k-points, spin-polarised): 33 min on 16 vCPUs (Intel Xeon)"}], "GGAs": [{"method": "BLYP", "program": "our DFT code", "caution": "Some of these results are doubtful; see the notes after them.", "values": {"volume": 16.66, "a": 18.199, "b": 11.045, "c": 9.286}, "magnetic_order": "antiferromagnetic", "vCPU_hours": 37, "longest_run": "Our DFT code, BLYP single point with band energies (112 atoms, 24 k-points, bands at 40 k-points, spin-polarised): 22 min on 16 vCPUs (Intel Xeon)", "notes_on_the_results": {"notes": ["Its relaxation moved far from the starting structure, so its bonding may differ from the real crystal's."]}}, {"method": "PBE", "program": "our DFT code", "values": {"volume": 15.74, "a": 17.542, "b": 10.912, "c": 9.207}, "magnetic_order": "antiferromagnetic", "vCPU_hours": 29, "longest_run": "Our DFT code, PBE single point with band energies (112 atoms, 24 k-points, bands at 20 k-points, spin-polarised): 15 min on 16 vCPUs (Intel Xeon)"}, {"method": "PBEsol", "program": "our DFT code", "values": {"volume": 14.44, "a": 16.751, "b": 10.695, "c": 9.026}, "magnetic_order": "antiferromagnetic", "vCPU_hours": 37, "longest_run": "Our DFT code, PBEsol single point with band energies (112 atoms, 24 k-points, bands at 39 k-points, spin-polarised): 13 min on 16 vCPUs (Intel Xeon)"}, {"method": "revPBE", "program": "our DFT code", "caution": "Some of these results are doubtful; see the notes after them.", "values": {"volume": 16.81, "a": 18.393, "b": 11.018, "c": 9.293}, "magnetic_order": "antiferromagnetic, undecided", "vCPU_hours": 49, "longest_run": "Our DFT code, revPBE relaxation (112 atoms, 8 k-points, spin-polarised, 10 steps): 24 min on 16 vCPUs (Intel Xeon)", "notes_on_the_results": {"notes": ["Its relaxation moved far from the starting structure, so its bonding may differ from the real crystal's."]}}, {"method": "RPBE", "program": "our DFT code", "caution": "Some of these results are doubtful; see the notes after them.", "values": {"volume": 17.08, "a": 18.594, "b": 11.047, "c": 9.312}, "magnetic_order": "antiferromagnetic, undecided", "vCPU_hours": 42, "longest_run": "Our DFT code, RPBE relaxation (112 atoms, 24 k-points, spin-polarised, 5 steps): 21 min on 16 vCPUs (Intel Xeon)", "notes_on_the_results": {"notes": ["Its relaxation moved far from the starting structure, so its bonding may differ from the real crystal's."]}}], "GGAs with dispersion forces": [{"method": "PBE+D3", "program": "our DFT code", "caution": "Some of these results are doubtful; see the notes after them.", "values": {"volume": 14.83, "a": 16.93, "b": 10.815, "c": 9.069}, "magnetic_order": "antiferromagnetic", "vCPU_hours": 50, "longest_run": "Our DFT code, PBE+D3 relaxation (112 atoms, 24 k-points, spin-polarised, 3 steps): 30 min on 16 vCPUs (Intel Xeon)", "notes_on_the_results": {"notes": ["D3's coefficients change steeply with this crystal's size, which may have given it a false cell, energy, modulus or magnetic order."]}}, {"method": "revPBE+D3", "program": "our DFT code", "caution": "Some of these results are doubtful; see the notes after them.", "values": {"volume": 14.84, "a": 16.894, "b": 10.848, "c": 9.069}, "magnetic_order": "antiferromagnetic", "vCPU_hours": 33, "longest_run": "Our DFT code, revPBE+D3 relaxation (112 atoms, 8 k-points, spin-polarised, 7 steps): 19 min on 16 vCPUs (Intel Xeon)", "notes_on_the_results": {"notes": ["D3's coefficients change steeply with this crystal's size, which may have given it a false cell, energy, modulus or magnetic order."]}}], "meta-GGAs": [{"method": "LAK", "program": "VASP 6.6.1", "values": {"volume": 15.11, "a": 17.145, "b": 10.834, "c": 9.109}, "magnetic_order": "antiferromagnetic"}, {"method": "r²SCAN", "program": "our DFT code", "values": {"volume": 14.76, "a": 17.004, "b": 10.737, "c": 9.056}, "magnetic_order": "antiferromagnetic, undecided", "vCPU_hours": 33, "longest_run": "Our DFT code, r²SCAN single point (112 atoms, 24 k-points, spin-polarised): 19 min on 16 vCPUs (Intel Xeon)"}, {"method": "r²SCAN+D3", "program": "our DFT code", "values": {"volume": 14.43, "a": 16.773, "b": 10.698, "c": 9.005}, "magnetic_order": "antiferromagnetic, undecided", "vCPU_hours": 34, "longest_run": "Our DFT code, r²SCAN+D3 single point with band energies (112 atoms, 24 k-points, bands at 38 k-points, spin-polarised): 18 min on 16 vCPUs (Intel Xeon)"}, {"method": "r²SCAN+D4", "program": "our DFT code", "values": {"volume": 14.53, "a": 16.84, "b": 10.721, "c": 9.015}, "magnetic_order": "antiferromagnetic, undecided", "vCPU_hours": 36, "longest_run": "Our DFT code, r²SCAN+D4 single point with band energies (112 atoms, 24 k-points, bands at 21 k-points, spin-polarised): 16 min on 16 vCPUs (Intel Xeon)"}, {"method": "r²SCAN+rVV10", "program": "our DFT code", "values": {"volume": 14.33, "a": 16.704, "b": 10.686, "c": 8.991}, "magnetic_order": "antiferromagnetic, undecided", "vCPU_hours": 44, "longest_run": "Our DFT code, r²SCAN+rVV10 single point (112 atoms, 36 k-points, spin-polarised): 45 min on 16 vCPUs (Intel Xeon)"}], "functionals with a Hubbard U": [{"method": "PBE+U", "program": "our DFT code", "values": {"volume": 15.65, "a": 17.505, "b": 10.87, "c": 9.212}, "magnetic_order": "antiferromagnetic, undecided", "vCPU_hours": 30, "longest_run": "Our DFT code, PBE+U relaxation (112 atoms, 24 k-points, spin-polarised, 2 steps): 9.3 min on 16 vCPUs (Intel Xeon)"}, {"method": "r²SCAN+U", "program": "our DFT code", "values": {"volume": 14.78, "a": 17.003, "b": 10.741, "c": 9.064}, "magnetic_order": "antiferromagnetic, undecided", "vCPU_hours": 42, "longest_run": "Our DFT code, r²SCAN+U single point with band energies (112 atoms, 24 k-points, bands at 21 k-points, spin-polarised): 26 min on 16 vCPUs (Intel Xeon)"}], "hybrid functionals": [{"method": "B3LYP", "program": "our DFT code", "values": {"volume": 15.91, "a": 17.775, "b": 10.907, "c": 9.19}, "magnetic_order": "antiferromagnetic, undecided", "vCPU_hours": 185, "longest_run": "Our DFT code, B3LYP single point (112 atoms, 2 k-points, spin-polarised): 2.4 h on 32 vCPUs (Intel Xeon)"}, {"method": "HSE06", "program": "our DFT code", "values": {"volume": 15.14, "a": 17.319, "b": 10.759, "c": 9.102}, "magnetic_order": "antiferromagnetic, undecided", "vCPU_hours": 212, "longest_run": "Our DFT code, HSE06 single point (112 atoms, 2 k-points, spin-polarised): 3.1 h on 32 vCPUs (Intel Xeon)"}, {"method": "HSE06+D3", "program": "our DFT code", "values": {"volume": 14.26, "a": 16.726, "b": 10.651, "c": 8.966}, "magnetic_order": "antiferromagnetic, undecided", "vCPU_hours": 247, "longest_run": "Our DFT code, HSE06+D3 single point (112 atoms, 2 k-points, spin-polarised): 3.2 h on 32 vCPUs (Intel Xeon)"}, {"method": "PBE0", "program": "our DFT code", "values": {"volume": 15.11, "a": 17.294, "b": 10.755, "c": 9.098}, "magnetic_order": "antiferromagnetic, undecided", "vCPU_hours": 188, "longest_run": "Our DFT code, PBE0 single point (112 atoms, 2 k-points, spin-polarised): 1.9 h on 32 vCPUs (AMD EPYC)"}, {"method": "r²SCAN0", "program": "our DFT code", "values": {"volume": 14.61, "a": 16.986, "b": 10.686, "c": 9.015}, "magnetic_order": "antiferromagnetic, undecided", "vCPU_hours": 243, "longest_run": "Our DFT code, r²SCAN0 single point (112 atoms, 2 k-points, spin-polarised): 3.6 h on 32 vCPUs (Intel Xeon)"}, {"method": "r²SCANh", "program": "our DFT code", "values": {"volume": 14.7, "a": 17.001, "b": 10.715, "c": 9.041}, "magnetic_order": "antiferromagnetic, undecided", "vCPU_hours": 269, "longest_run": "Our DFT code, r²SCANh single point (112 atoms, 2 k-points, spin-polarised): 4.8 h on 32 vCPUs (Intel Xeon)"}]}, "without_a_value": [{"methods": ["HSEsol in our DFT code", "AM05 in VASP", "BEEF-vdW in VASP", "vdW-DF2 in VASP", "rev-vdW-DF2 in VASP", "optB86b-vdW in VASP", "optB88-vdW in VASP", "vdW-DF-cx in VASP", "vdW-DF3-opt2 in VASP", "rVV10 in VASP", "PBEsol in VASP", "r²SCAN in VASP", "PBE in VASP", "revTPSS in VASP"], "why": "It gave no result. It was stopped before it finished."}, {"methods": ["r²SCAN in ABINIT"]}, {"methods": ["SCAN in VASP", "MS2 in VASP"], "why": "It gave no result. VASP ran short of memory."}, {"methods": ["r²SCAN-L in VASP"], "why": "Our set-up doesn't run it."}, {"methods": ["OFR2 in VASP"], "why": "Our set-up doesn't run it."}]}